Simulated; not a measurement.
{"formula": "AgMg(SO4)2", "space_group": "C2/m", "property": "orbital make-up of the electronic states", "method": {"name": "r²SCAN, with Löwdin's projections of the states", "program": "our DFT code", "known_error": "In our tests on 61 crystals, our DFT code and VASP agreed within 0.05 eV on a centre and 1 point on a share nine times in ten, but another choice of orbitals often changes a share by 10 to 60% of itself, and typically moves a centre by 0.1 eV, or by 0.3 for an early metal's d and 0.7 for a metal's p."}, "notes": ["Our DFT code projects the states on free atoms' orbitals, made orthogonal by Löwdin's method, and our own script averages over energy, so counts and shares are approximate.", "A shell's centre is the mean energy of the middle 80% of its filled states, over all its element's atoms, and its marks are the means around their 10% and 90% points. Its count includes its share of the bonds, so a formally empty shell has one too.", "What a shell has below the lowest energy that is counted, as in the 2s bands of N, O and F, is left out, so its count can be short.", "Energies are from the valence-band top, and states are counted down to −12 eV. A shell may have gaps between its marks, so its centre is a mean and needn't be a level. Weight in a distant band can pull a mark far out, and the centre too.", "The shares of the highest filled and the lowest empty state are means over any states that are degenerate with them. Those within 0.3 eV can differ, since a flatter band nearby can outweigh that state.", "The rest of the states lies in shells that aren't named, such as most elements' outer s, or in no orbital, as between the atoms. Most metals' empty p shells aren't projected on, so their neighbours' counts and shares take in part of that weight.", "The remaining notes are on the crystal's structure and ground state.", "r²SCAN can choose the wrong magnetic order, or give one to a crystal that really has none."], "caution": "The crystal's structure or ground state is in some doubt; see the notes after the results.", "values": {"filled_shells": {"Ag 4d": {"electrons_per_atom": 9.4, "centre_eV": -2.67, "lower_mark_eV": -4.8, "upper_mark_eV": -1.0}, "S 3p": {"electrons_per_atom": 1.2, "centre_eV": -6.74, "lower_mark_eV": -7.6, "upper_mark_eV": -3.7}, "O 2p": {"electrons_per_atom": 4.9, "centre_eV": -3.53, "lower_mark_eV": -7.6, "upper_mark_eV": -0.9}}, "shares_within_0.3_eV_of_the_valence_band_top_percent": {"O 2p": 75, "Ag 4d": 23, "the rest": 2}, "shares_within_0.3_eV_of_the_conduction_band_bottom_percent": {"Ag 4d": 47, "O 2p": 46, "S 3p": 1, "the rest": 6}, "shares_of_the_highest_filled_state_percent": {"O 2p": 80, "Ag 4d": 19, "the rest": 1}, "shares_of_the_lowest_empty_state_percent": {"Ag 4d": 51, "O 2p": 42, "S 3p": 1, "the rest": 6}}, "structure": {"cell": {"a": 8.131, "b": 5.292, "c": 6.859, "beta": 93.72}, "sites": [["Ag", "2a", 0, 0, 0], ["Mg", "2c", 0, 0, 0.5], ["S", "4i", 0.3451, 0, 0.2661], ["O", "4i", 0.2334, 0, 0.4231], ["O", "4i", 0.2567, 0, 0.0695], ["O", "8j", 0.0484, 0.2713, 0.72]], "relaxed_in": "r²SCAN", "starting_structure": "a calculated one, made by putting other elements into a structure from the Materials Project or the Crystallography Open Database and relaxing it with the learned potential PET-OMat"}, "ground_state": {"method": "r²SCAN", "program": "our DFT code", "energy_above_hull_meV_per_atom": 11, "magnetic_order": "antiferromagnetic"}, "notes_on_the_results": {"notes": ["The remaining notes are on the crystal's structure and ground state.", "The crystal lies 11 meV per atom above another structure of this formula, one built by analogy with a form of CuMgS₂O₈, in space group P2_1/c.", "Without a U, the gap in r²SCAN of a compound with moments on an open d shell can be several times too narrow."]}, "run_times": {"this_property": ["Our DFT code, r²SCAN single point with density of states (24 atoms, 120 k-points, 672-point k-mesh for the density of states, spin-polarised): 1.7 min on 16 vCPUs (AMD EPYC)."]}}